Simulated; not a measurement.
{"property": "XPS core-level shifts at a defect", "host": "β-Ga₂O₃", "formula": "Ga2O3", "space_group": "C2/m", "defect": "F on a site of O next to S on a site of O", "symbol": "F_O–S_O(+1)", "charge": 1, "series": ["Core-level shifts of S in β-Ga₂O₃", "Core-level shifts of F in β-Ga₂O₃", "Core-level shifts of the host's atoms around a guest on a site of O next to S on a site of O in β-Ga₂O₃"], "method": "Every value is calculated by DFT, and not measured, in the plane-wave PAW program VASP 6.6.1. The cell has 170 sites, on a lattice from r²SCAN in our DFT code, with one mean-value k-point, a cutoff of 410 eV, a finer grid for the density than usual and the PAW files F, Ga_d_GW, O and S_GW. The start is the lowest state of this charge in an earlier search of many sites, shapes and spins, in r²SCAN and HSE06. Its relaxation is in the meta-GGA r²SCAN, as a closed shell. That state's bonds, charges and core levels are used to choose at most three atoms, within 5.5 Å of the defect. On that structure, r²SCAN, the screened hybrid HSE06 and the GGA PBEsol give each one's binding energy as the difference of two total energies (ΔSCF), without and with a whole core hole. Its electron leaves the cell, the valence electrons relax, and the atoms and the other core electrons are held. The hole has no spin, and there is no spin–orbit coupling. Such an energy holds a constant of the PAW file, so only its shift is given, from a reference in the same supercell. Our own code aligns each cell with the perfect one by its far atoms' core levels, and takes out the potential of a charged defect's images, as Kumagai and Oba's point charges (Phys. Rev. B 89, 195205) in the crystal's calculated static permittivity. Bader charges are from critic2, with the smooth valence density summed in the whole density's basins, so they can differ from all-electron ones. The warm-ups start from neutral atoms' density, which in a charged cell draws a harmless warning from VASP's mixer (BRMIX).", "definitions": "A positive shift is to a higher binding energy. It's that between two peaks of one sample, with one Fermi level, in the limit of few defects. A defect that moves the Fermi level also moves all the peaks together, which isn't counted. A charged defect's own potential is counted, with no screening by free carriers or by a nearby defect of the other sign. The initial-state part is from the Kohn–Sham core level in the ground state, and the screening part is the rest, which is negative where the electrons screen the hole better than at the reference. The final state is the one that an SCF with a closed shell reached, and there are no satellites, widths or intensities. Few atoms lie beside a dilute defect, so a shift doesn't show that its peak could be seen. A small v is a vacancy.", "lab_check": "This method missed its lab check, whose mark was a mean miss of 25%. On 36 shifts of a host's atom with one or two known bonds changed, r²SCAN's mean miss was 0.63 eV, or 56% of the measured shifts' mean size (59% in HSE06 and 52% in PBEsol). Of the 34 that were measured at 0.3 eV or more, it gave 33 the right sign and 1 almost no shift, but it gave the smaller shift of Si–H in silicon the wrong sign. All are lines of O, C, Si, Ge or As, so no metal's line was checked, and none was measured at a lone defect in a bulk crystal. They are of the same bond at a surface, at an interface or in a film, where its strain, screening and charge differ. Our shift was too large in 13 of the 14 where our defect was charged (mostly O–H), and too small in 15 of the 22 where it was neutral. On 6 shifts between two forms of a guest, mostly in heavily doped or implanted samples, r²SCAN's mean miss was 2.55 eV (89%), with every sign right. Most of that miss is from two shifts in SiO₂ between forms of opposite charge, which it made about 2.5 times too large.", "known_error": "In our tests in r²SCAN, a cell about twice as large moved 35 shifts at 16 charged defects by a mean 0.02 eV (1.5% of their mean size) and at most 0.08, and 12 shifts at 6 neutral ones by a mean 0.04 eV (6%) and at most 0.15, at a deep defect in silicon. A cutoff of 600 eV with harder PAW files for the light elements moved 20 shifts by a mean 0.01 eV (0.7%). Like atoms' core levels in the perfect cells differ by up to 0.04 eV, and mostly by under 0.01, so a shift of under 0.1 eV means little. Searching 61 defects again, with three times the random moves, found a lower state at 7 of their 183 stable charges (4%).", "notes": ["In our tests on a few gas molecules, the frozen core of this PAW file for S made S 2p shifts about 6% larger than all-electron ΔSCF's in PySCF."], "lines": [{"line": "S 2p", "atom": "S1", "which": "the defect's own S", "neighbours_in_r²SCAN": "3 Ga at 2.18 to 2.31 Å, 1 F at 2.80 Å and 1 O at 2.82 Å", "Bader_charge_in_r²SCAN_e": -0.97, "against": "the line of S_O(0) in the same crystal", "shift_eV": {"r²SCAN": 0.37, "HSE06": 0.37, "PBEsol": 0.36}, "agreement_between_methods": "The three methods agree on the sign. They span 0.01 eV, or 3% of their mean size.", "parts_in_r²SCAN_eV": {"initial_state": 0.39, "screening": -0.02}, "alignment_and_images_included_in_r²SCAN_eV": 0.29, "reference_sites_in_r²SCAN": [{"neighbours": "3 Ga at 2.18 to 2.28 Å", "Bader_charge_e": -0.97}]}, {"line": "F 1s", "atom": "F2", "which": "the defect's own F", "neighbours_in_r²SCAN": "3 Ga at 1.95 to 2.22 Å", "Bader_charge_in_r²SCAN_e": -0.79, "against": "the line of F_O(+1) in the same crystal", "shift_eV": {"r²SCAN": -0.13, "HSE06": -0.13, "PBEsol": -0.1}, "agreement_between_methods": "The three methods don't settle the sign, as at least one is within 0.1 eV of zero. They span 0.03 eV, or 25% of their mean size.", "parts_in_r²SCAN_eV": {"initial_state": -0.07, "screening": -0.06}, "alignment_and_images_included_in_r²SCAN_eV": 0.07, "reference_sites_in_r²SCAN": [{"neighbours": "3 Ga at 1.93 to 2.18 Å", "Bader_charge_e": -0.79}]}, {"line": "Ga 2p", "atom": "Ga3", "which": "the Ga whose bonds the defect changes most, or one of several such, which is on or near a site of its own, 1.9 Å from the nearest part of the defect", "neighbours_in_r²SCAN": "3 O at 1.81 to 1.83 Å and 1 F at 1.95 Å", "Bader_charge_in_r²SCAN_e": 1.93, "against": "the line of Ga on the same kind of site in the perfect crystal", "shift_eV": {"r²SCAN": 0.95, "HSE06": 0.97, "PBEsol": 0.86}, "shift_from_the_mean_line_of_all_its_sites_eV": {"r²SCAN": 0.99, "HSE06": 1.01, "PBEsol": 0.93}, "agreement_between_methods": "The three methods agree on the sign. They span 0.11 eV, or 12% of their mean size.", "parts_in_r²SCAN_eV": {"initial_state": 0.93, "screening": 0.02}, "alignment_and_images_included_in_r²SCAN_eV": 0.36, "reference_sites_in_r²SCAN": [{"is_this_atom's": true, "share": 0.5, "neighbours": "4 O at 1.84 to 1.87 Å", "Bader_charge_e": 1.91, "shift_from_the_mean_eV": 0.04}, {"share": 0.5, "neighbours": "6 O at 1.94 to 2.08 Å", "Bader_charge_e": 2.0, "shift_from_the_mean_eV": -0.04}]}], "structure_in_r²SCAN": {"shape": "One S lies 0.48 Å from a 3-fold site of O, with 3 Ga at 2.18 to 2.31 Å, 1 F at 2.80 Å and 1 O at 2.82 Å. One F lies on a 3-fold site of O, with 3 Ga at 1.95 to 2.22 Å. Those two atoms are 2.80 Å apart. The site of O that holds S is of kind 3 of 3, which has 3 Ga at 1.84 to 1.94 Å in the perfect crystal. The site of O that holds F is of kind 3 of 3, which has 3 Ga at 1.84 to 1.94 Å in the perfect crystal.", "largest_force_eV_per_Å": 0.02, "triplet_above_the_closed_shell_at_this_structure_and_k_point_eV": 3.52, "nearest_and_most_shifted_atoms": {"columns": "atom, x, y and z (Å from the defect's middle), Bader charge (e), and initial-state shift (eV; F 1s, Ga 2p, O 1s and S 2p) from its own site in the perfect crystal, or for one of the defect's own atoms from its reference", "rows": ["S1 -1.034 0.780 0.531 -0.97 +0.39", "F2 1.034 -0.780 -0.530 -0.79 -0.07", "Ga3 1.391 -0.697 1.385 +1.93 +0.93", "Ga4 1.310 -2.322 -1.863 +2.01 +0.63", "Ga5 -2.045 0.816 -1.403 +1.77 +0.64", "Ga6 1.328 0.935 -1.914 +2.00 +0.83", "Ga7 -1.896 -0.812 1.925 +1.90 +0.49", "Ga8 -1.865 2.436 1.905 +1.91 +0.47", "O9 1.458 -0.700 -3.109 -1.30 +0.62", "O10 3.161 -2.226 -1.416 -1.29 +0.39", "O11 3.157 0.808 -1.417 -1.29 +0.43", "O12 2.360 -2.229 1.460 -1.29 +0.45", "O13 0.051 -0.765 2.628 -1.30 +0.35", "O14 0.075 2.396 2.571 -1.30 +0.14", "O15 1.004 2.363 -0.658 -1.29 +0.27", "O16 -0.590 -2.183 -2.396 -1.31 +0.38", "O17 2.353 0.831 1.458 -1.29 +0.48", "O18 -0.569 0.817 -2.534 -1.30 +0.50"]}, "references": {"F_O(+1)": "One F lies on a 3-fold site of O, with 3 Ga at 1.93 to 2.18 Å. The site of O that holds F is of kind 3 of 3, which has 3 Ga at 1.84 to 1.94 Å in the perfect crystal.", "S_O(0)": "One S lies 0.43 Å from a 3-fold site of O, with 3 Ga at 2.18 to 2.28 Å. The site of O that holds S is of kind 3 of 3, which has 3 Ga at 1.84 to 1.94 Å in the perfect crystal."}, "primitive_cell_Å": ["0.0000 3.0398 0.0000", "-1.3888 0.0000 5.6410", "6.1283 -1.5199 0.0022"], "supercell_matrix": [[-2, -2, -1], [-4, 1, 0], [1, -1, -2]], "nearest_image_Å": 12.6}, "run_times": ["r²SCAN relaxation in VASP, with core levels and a triplet's single point, 3 runs (170 atoms): 1,319 to 1,823 s each on 16 vCPUs (AMD EPYC).", "r²SCAN relaxation of the perfect cell in VASP, with core levels (170 atoms): 1,010 s on 16 vCPUs (AMD EPYC).", "r²SCAN single point in VASP, and its Bader charges in critic2, 4 runs (170 atoms): 459 to 614 s each on 16 vCPUs (AMD EPYC, Intel Xeon).", "r²SCAN single points without a core hole and with each, in VASP, from a semilocal warm-up, 5 runs (170 atoms): 901 to 2,180 s each on 16 vCPUs (AMD EPYC, Intel Xeon).", "HSE06 single point without a core hole, in VASP, from a semilocal warm-up, 4 runs (170 atoms): 2,408 to 3,185 s each on 16 vCPUs (AMD EPYC, Intel Xeon).", "HSE06 single point with a core hole, in VASP, from a semilocal warm-up, 10 runs (170 atoms): 2,048 to 4,246 s each on 16 vCPUs (AMD EPYC, Intel Xeon).", "PBEsol single points without a core hole and with each, in VASP, from a semilocal warm-up, 5 runs (170 atoms): 577 to 1,076 s each on 16 vCPUs (AMD EPYC, Intel Xeon).", "PBEsol single point without a core hole, in VASP, from a semilocal warm-up (170 atoms): 371 s on 16 vCPUs (AMD EPYC)."]}